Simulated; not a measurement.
{"formula": "Na3Y3(BO3)4", "space_group": "P6_3mc", "property": "lattice thermal conductivity", "of": {"temperature_K": 600}, "method": {"name": "the phonons' Boltzmann equation with three-phonon, four-phonon and isotope scattering, and wave-like tunnelling between branches, on forces from r²SCAN", "program": "The DFT code, phono3py 4.13 and FourPhonon 1.3, with our own scripts for the force constants", "known_error": "In our tests near 300 K, some in PBEsol, crystals that were too anharmonic for this method or had imaginary modes came out at 0.3 to 4 times the measured value."}, "notes": ["An element's sites are numbered in the order in which the structure lists them.", "Wavevectors q are in the reciprocal axes of the conventional cell.", "The remaining notes are on the crystal's structure and ground state.", "The gap in r²SCAN is typically 20 to 30% too narrow, by our tests."], "caution": "Some of these results are doubtful; see the notes after them.", "structure": {"cell": {"a": 10.187, "c": 6.68}, "sites": [["Na", "6c", 0.1774, 0.8226, 0], ["Y", "6c", 0.4768, 0.5232, 0.3114], ["B", "2b", "1/3", "2/3", 0.9837], ["B", "6c", 0.2018, 0.7982, 0.5319], ["O", "6c", 0.2295, 0.7705, 0.3381], ["O", "6c", 0.4117, 0.5883, 0.986], ["O", "12d", 0.0696, 0.3796, 0.6184]], "relaxed_in": "r²SCAN", "starting_structure": "a measured one from the Crystallography Open Database"}, "values": {"conductivity_W_per_m_K": null}, "ground_state": {"method": "r²SCAN", "program": "dft", "energy_above_hull_meV_per_atom": 12, "magnetic_order": "none"}, "notes_on_the_results": {"notes": ["The conductivity isn't settled, since at 600 K the calculated widths of its phonons are on average 15.0% of their frequencies, counting none as over 100%, and we trust this perturbation theory only up to 8%. Without four-phonon scattering, whose calculated rates are unsure once they are so high, the mean width would be 8.1%. The fitted force constants give no imaginary phonon.", "The solution itself came to 0.90 W/(m K), as a mean over directions. That and the figures below may be far off, and count as no values. In our tests, crystals that were too anharmonic mostly came out at 0.4 to 0.9 times their measured conductivities, but CuI at 4 times. The force constants were fitted to the forces in 32 randomly displaced supercells, with Born charges found by perturbation theory with r²SCAN.", "By direction, the solution came to 0.96 W/(m K) in the plane of a and b, and 0.77 along c.", "The heat capacity is 2.63 MJ/(m³ K). In displacements as large as classical thermal motion's, the cubic forces are 20% of the harmonic ones. The strongest bonds set that figure, which says little of a loosely held atom. Over all the modes, most of which carry little heat, the phonons' widths are on average 15.0% of their frequencies, and would be 8.1% without four-phonon scattering. Four-phonon collisions make 29% of the scattering of those that carry the heat.", "Half of the heat is carried by phonons below 53 cm⁻¹, and nine tenths below 349, in a spectrum that reaches 1410 and whose widest gap runs from 967 to 1210. Half is carried by free paths of over 3.2 nm, in modes that hold 0.30% of the heat capacity. Half is carried by phonons that are faster than 2.9 km/s, and half by those that live longer than 0.88 ps. These medians follow whichever modes still carry the heat, so more scattering can raise them.", "By frequency, in steps of 50 cm⁻¹ from zero, the shares of the heat are 35, 35, 5, 3, 4, 5, 3, 2 and 3%, with 5% above 450. By branch, counted from the lowest at each wavevector, the first 6 carry 17, 22, 28, 1, 1 and 0%, and the other 126 together 31%.", "These are the 8 modes with the largest shares of the heat on this mesh of 175 wavevectors, each with its number of equivalent wavevectors, its frequency, speed and lifetime, and their joint share: branch 3 at q = (1/5, 0, 0), ×6, 53 cm⁻¹, 6.2 km/s, 2.4 ps, 17.2%; branch 2 at q = (1/5, 0, 0), ×6, 29 cm⁻¹, 2.9 km/s, 5.7 ps, 8.7%; branch 2 at q = (1/5, 0, 1/7), ×12, 38 cm⁻¹, 3.3 km/s, 1.7 ps, 5.8%; branch 3 at q = (1/5, 0, 1/7), ×12, 62 cm⁻¹, 5.4 km/s, 0.59 ps, 5.4%; branch 1 at q = (1/5, 0, 1/7), ×12, 36 cm⁻¹, 2.9 km/s, 1.8 ps, 4.7%; branch 1 at q = (1/5, 0, 0), ×6, 24 cm⁻¹, 3.2 km/s, 2.5 ps, 4.5%; branch 3 at q = (0, 0, 1/7), ×2, 41 cm⁻¹, 5.6 km/s, 2.3 ps, 4.4%; branch 2 at q = (1/5, 1/5, 1/7), ×12, 56 cm⁻¹, 2.9 km/s, 0.82 ps, 1.8%. The modes nearest Γ also stand for the longer waves that the mesh misses, so their shares, and those of the lowest frequencies, depend on the mesh. The four-phonon rates are sampled at random, so the lifetime and share of a mode that is scattered mostly that way can be far off.", "It would be 13% higher without four-phonon scattering, 1% higher with one isotope of each element, and the same by relaxation times. Tunnelling between modes gives 74% of it, or 0.66 W/(m K), which is left out of the shares of the heat above. Our own correction for the longest sound waves, which phono3py's mesh samples poorly, gives 5% of the conductivity. In grains of 100 nm, whose walls scatter every phonon, it is 0.88 W/(m K), or 98% as much. That includes 0.66 W/(m K) of tunnelling, which was calculated again with the walls' scattering added to the modes' widths. Of the heat in those grains, tunnelling aside, half is carried below 53 cm⁻¹ and nine tenths below 363, and the lowest three branches carry 64%. With tunnelling, the conductivity within such a grain is 0.94 W/(m K) along a, 0.94 along b and 0.76 along c. Tunnelling isn't calculated again for the mean values without four-phonon scattering and with one isotope of each element, but is held at 0.66 W/(m K).", "By the fitted force constants, the lowest optical mode at Γ is 69 cm⁻¹, moving the atoms mostly perpendicular to c, with 59% of its kinetic energy on Y, 24% on O (13% on O3) and 16% on Na; and the lowest mode of the waves that double the cell, at M, is 38 cm⁻¹, moving the atoms mostly perpendicular to c, with 49% of its kinetic energy on Y, 33% on O (15% on O3 and 11% on O1) and 13% on Na. Under 40 cm⁻¹ the fit can be off by tens of cm⁻¹, and can hide a weak instability. A mode can be low because its atoms are heavy, so these shares needn't show which atom is held most loosely.", "At 600 K its phonons are strongly damped. Heat then also shifts their frequencies, which is left out, and can change the value by a third or more.", "A separate calculation of its harmonic spectrum, by frozen waves, found no imaginary mode at its own wavevectors."]}, "run_times": {"this_property": ["Drawing of randomly displaced supercells: 3 s on 4 vCPUs (AMD EPYC).", "r²SCAN single point, 36 runs: from 9 s (176 atoms, 1 k-point) to 32 s (220 atoms, 2 k-points) on 16 vCPUs, summing to 11 min.", "r²SCAN DFPT permittivity and Born charges with their ground state (44 atoms, 36 k-points, further k-points of its own for the field's response): 27 s on 16 vCPUs (AMD EPYC).", "phono3py and FourPhonon, phonon Boltzmann transport with three-phonon scattering and randomly sampled four-phonon processes, after a fit of force constants to given forces (44 atoms, 175 three-phonon q-points): 7.9 min on 16 vCPUs (AMD EPYC).", "Together these used 5.3 vCPU-hours."]}}